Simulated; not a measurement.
{"formula": "Zr5MnZn4", "space_group": "P4/mmm", "property": "magnetic moments under pressure", "method": {"name": "r²SCAN, from cells of slightly less and more volume with the shape and atoms relaxed, at 0 K", "program": "dft", "known_error": "In our tests of r²SCAN on three strongly magnetic metals, the net moment's fall with pressure was within 12% of the measured one in two of them, but three times too small in YFe₂, and in 29 crystals whose d ln m/d ln V was 1 or more, another meta-GGA found no magnetic order in half, and typically differed by a factor of two in the rest."}, "notes": ["The remaining notes are on the crystal's structure and ground state.", "r²SCAN can give a metal moments that are too large, or that the real one lacks, and can choose the wrong order."], "caution": "The crystal's structure or ground state is in some doubt; see the notes after the results.", "structure": {"cell": {"a": 3.316, "c": 16.786}, "sites": [["Zr", "1a", 0, 0, 0], ["Zr", "2g", 0, 0, 0.1988], ["Zr", "2g", 0, 0, 0.3993], ["Mn", "1d", 0.5, 0.5, 0.5], ["Zn", "2h", 0.5, 0.5, 0.0991], ["Zn", "2h", 0.5, 0.5, 0.2978]], "relaxed_in": "r²SCAN", "starting_structure": "a calculated one from the Alexandria database"}, "values": {"log_moment_slope_with_log_volume": 1.61, "hydrostatic_bulk_modulus_GPa": 103}, "ground_state": {"method": "r²SCAN", "program": "dft", "energy_above_hull_meV_per_atom": 31, "magnetic_order": "antiferromagnetic", "kind_of_order_is_decided_in_this_method": false}, "notes_on_the_results": {"notes": ["With 2% less and more volume (steps of 0.02 in ln V), and the shape and atoms relaxed, in the same magnetic order, the pressure changes by +2.13 and −1.99 GPa, which is a bulk modulus of 103 GPa. Each 1% of volume changes a by 0.29% and c by 0.41%.", "The integral of the spin density's size, which is 0.52 μB per atom, changes by −3.36% when squeezed and by +3.06% when stretched, so d ln m/d ln V is 1.61.", "The remaining notes are on the crystal's structure and ground state.", "The magnetic order is undecided, since the lowest states are too close to rank with confidence."]}, "run_times": {"this_property": ["r²SCAN relaxation in a fixed cell, 5 runs (40 atoms, 225 k-points, spin-polarised): from 1.9 min (1 step) to 5.1 min (3 steps) on 16 vCPUs (AMD EPYC), summing to 19 min."]}}